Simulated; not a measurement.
{"formula": "KMnPu2Se4", "space_group": "Cmcm", "property": "relaxed structure and formation energy", "method": {"name": "r²SCAN+rVV10", "program": "dft", "known_error": "On compounds of Pa to Cm in our tests, with or without rVV10, it missed over 50 measured formation enthalpies by 0.07 to 0.08 eV per atom and 147 volumes by 2.2% on average."}, "notes": ["A learned potential took the relaxation's first steps, and DFT finished it. No distortion of lower symmetry was looked for, except any that an order of spins or orbitals brings, so the crystal may be unstable against one.", "The values with spin–orbit coupling rest on a further run, with no atom moved and the spins started along c. All the others leave it out. With Pa to Cm we haven't tested the coupling's effect on the formation energy against measurement, and it can differ much between functionals and between programs.", "The hull is built from a list of measured and predicted phases of these elements, in the same method. Most of those were relaxed by a learned potential and then loosely by DFT, which in a few left the potential's cell as it was.", "In our tests the cohesive energies of 22 transition metals missed by 0.4 eV per atom on average, and a compound carries its elements' errors in proportion.", "In our tests the cohesive energies of Th to Cm missed by up to 1 eV per atom.", "The density takes Pu's mass number as 244.", "A label such as Se1 counts that element's sites, in the structure's order.", "Our list of phases has no other structure of this formula, so none was compared.", "A partly filled 5f shell has several states in r²SCAN, and a calculation can end in one that is up to 0.1 eV per atom above the lowest, with another gap and another ranking of the magnetic orders. In our tests, r²SCAN's volumes for metals with moments on plutonium ran from 6% too small to 10% too large.", "The moments on plutonium are the spins alone, without the orbital moment, which opposes the spin and is usually as large or larger. The real moments on plutonium, and their order, may be quite different, and in many such metals they vanish. With five 5f electrons plutonium's real moment is about 1 μB at most, and with six it is zero, so a larger spin here doesn't mean a larger real moment.", "Plutonium has no stable isotope, so this crystal is radioactive.", "Without a U, r²SCAN+rVV10 can turn an insulating sulfide or selenide with moments into a metal, as r²SCAN did GaV₄S₈ in our tests, though most such metals had no gap in HSE06 either.", "r²SCAN+rVV10 can give a metal moments that are too large, or that the real one lacks, and can choose the wrong order."], "caution": "Some of these results are doubtful; see the notes after them.", "structure": {"cell": {"a": 4.219, "b": 14.333, "c": 14.589}, "sites": [["K", "4c", 0, 0.112, 0.25], ["Mn", "4c", 0, 0.84, 0.25], ["Pu", "8f", 0, 0.3685, 0.0562], ["Se", "4a", 0, 0, 0], ["Se", "4c", 0, 0.4377, 0.25], ["Se", "8f", 0, 0.2639, 0.6143]], "relaxed_in": "r²SCAN+rVV10", "before_relaxation": {"source": "a calculated one from the Alexandria database", "space_group": "Cmcm", "cell": {"a": 4.179, "b": 14.359, "c": 14.523}, "sites": [["K", "4c", 0, 0.1106, 0.25], ["Mn", "4c", 0, 0.8369, 0.25], ["Pu", "8f", 0, 0.3677, 0.0589], ["Se", "4a", 0, 0, 0], ["Se", "4c", 0, 0.4348, 0.25], ["Se", "8f", 0, 0.2637, 0.6112]]}}, "values": {"formation_energy_eV_per_atom": -1.618, "energy_above_hull_meV_per_atom": 41, "cohesive_energy_eV_per_atom": 4.44, "band_gap_eV": 0.0, "states_at_fermi_level_per_eV_per_atom": 0.7, "unenhanced_sommerfeld_coefficient_mJ_per_K2_per_mol_of_atoms": 1.65, "density_g_per_cm3": 6.76, "volume_Å3_per_atom": 27.57, "magnetic_order": "ferrimagnetic", "kind_of_order_is_decided_in_this_method": true, "net_moment_μB_per_formula_unit": 6.0, "formation_energy_with_spin_orbit_eV_per_atom": -1.586, "band_gap_with_spin_orbit_eV": 0.0, "states_at_fermi_level_with_spin_orbit_per_eV_per_atom": 0.63, "dimensions_of_bonding": 3, "is_polar": false, "nearest_neighbours_Å": {"Mn–Se": 2.48, "Pu–Se": 2.9, "K–Se": 3.27}, "neighbours": {"K": "8 Se (2 at 3.27, 4 at 3.40 and 2 at 3.98 Å) and 3 Mn (2 at 3.89 and 1 at 3.90 Å) [1 more Se at 4.67 Å]", "Mn": "4 Se (2 at 2.48 and 2 at 2.53 Å) [MnSe₄ tetrahedron, angles 106 to 113°]", "Pu": "6 Se at 2.90 to 3.00 Å [PuSe₆ octahedron, angles 85 to 95°]", "Se1": "4 Pu at 2.95 Å and 2 K at 3.98 Å", "Se2": "2 Mn at 2.53 Å (113° apart), 2 Pu at 3.00 Å and 2 K at 3.27 Å", "Se3": "1 Mn at 2.48 Å, 3 Pu (1 at 2.90 and 2 at 2.96 Å) and 2 K at 3.40 Å"}, "shortest_distances_of_other_pairs_Å": {"Mn–Pu": 3.55}, "lowest_mixture_of_other_formulas": [{"formula": "Pu3Se4", "space_group": "I-43d", "share_of_atoms": 0.438, "formation_energy_eV_per_atom": -1.984, "structure_is_from": "the Materials Project"}, {"formula": "K2Mn3Se4", "space_group": "Ibam", "share_of_atoms": 0.281, "formation_energy_eV_per_atom": -1.179, "structure_is_by_analogy": true}, {"formula": "KPuSe2", "space_group": "R-3m", "share_of_atoms": 0.25, "formation_energy_eV_per_atom": -1.837, "structure_is_from": "Alexandria"}, {"formula": "Mn", "share_of_atoms": 0.031}], "energy_above_that_mixture_meV_per_atom": 41}, "notes_on_the_results": {"notes": ["The states at the Fermi level are averaged over about 0.1 eV. Its bands overlap so little that this average may be what gives it most of them, so they and the Sommerfeld coefficient are only rough.", "Through its 4 Se, Mn shares edges with 4 Pu, and corners with 2 Mn (Mn–Se–Mn 113°) and 2 Pu. Through its 6 Se, Pu shares edges with 2 Mn and 5 Pu, and corners with 1 Mn and 3 Pu (Pu–Se–Pu 141 to 180°). That count leaves out K.", "The formation energy is relative to bcc K, antiferromagnetic δ-Mn (lower in r²SCAN+rVV10 than its usual form), distorted δ-Pu (not its usual form, antiferromagnetic in r²SCAN+rVV10, unlike the real metal) and trigonal Se.", "Any gap is under 0.05 eV, as the valence and conduction bands touch or nearly do. DFT can miss strong correlation in the 5f bands of plutonium, so the real states at the Fermi level may be quite different."]}, "run_times": {"relaxation_and_ground_state": ["The learned potential PET-OMat, first guess at the structure, which DFT may not use (16 atoms): 8 s on 4 vCPUs (AMD EPYC).", "r²SCAN+rVV10 single point (16 atoms, 24 k-points, spin-polarised): 89 s on 4 vCPUs (AMD EPYC).", "r²SCAN+rVV10 single point, 23 runs (spin-polarised): from 53 s to 11 min (both of those: 16 atoms, 96 k-points, light settings) on 16 vCPUs, summing to 76 min.", "r²SCAN+rVV10 relaxation, 3 runs (spin-polarised): from 4.7 min to 9.0 min (both of those: 16 atoms, 96 k-points, 7 steps) on 16 vCPUs, summing to 20 min.", "r²SCAN+rVV10 single point with band energies, 2 runs (16 atoms, 192 k-points, spin-polarised): 2.9 min (bands at 8 k-points) and 5.9 min (bands at 130 k-points) on 16 vCPUs (Intel Xeon).", "r²SCAN+rVV10 single point with density of states (16 atoms, 40 k-points, 320-point k-mesh for the density of states, spin-polarised): 61 s on 16 vCPUs (AMD EPYC).", "r²SCAN+rVV10+SOC single point with density of states (16 atoms, 40 k-points, 320-point k-mesh for the density of states): 9.3 min on 16 vCPUs (AMD EPYC).", "Together these used 31 vCPU-hours."]}}